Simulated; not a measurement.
{"formula": "Ti2In2N", "space_group": "R-3m", "property": "electron–phonon coupling and superconductivity", "method": {"name": "Harmonic phonons and their coupling to the electrons by linear response in r²SCAN, without spin–orbit coupling, and then the isotropic Eliashberg equations, with an assumed μ* of 0.13, the conventional value (arXiv:cond-mat/9604124), which we take at the phonons' root mean square energy", "program": "dft", "known_error": "In our tests on 39 superconductors it gave 0.3 to 5.5 times the measured transition temperature, and typically 1.3 times, on 20 its λ was typically 1.5 times the value inferred from experiment, and a few metals that hardly superconduct, or don't, got transitions of up to 12 K."}, "notes": ["The mesh of phonons stands for a supercell 12 Å wide. The electrons' smearing of 0.4 eV, with which the phonons were calculated, can hide a weak charge-density wave. For the sums over the Fermi surface, the phonons and their coupling were interpolated onto a much denser mesh.", "Spin fluctuations are left out, and if they are strong here they would lower the transition, or remove it.", "Our own script gets the gap at 0 K, which is Δ and not 2Δ, from the isotropic transition by Mitrović's fit, the coherence length from that gap, and the penetration depth from λ and the plasma energy, as means over directions for a crystal without defects."], "caution": "Some of these results are doubtful; see the notes after them.", "structure": {"cell": {"a": 3.143, "c": 28.895}, "sites": [["Ti", "6c", 0, 0, 0.2964], ["In", "6c", 0, 0, 0.4513], ["N", "3a", 0, 0, 0]], "relaxed_in": "r²SCAN", "starting_structure": "a calculated one from the Alexandria database"}, "values": {"electron_phonon_coupling_lambda": 0.59, "lambda_by_the_element_that_moves": {"Ti": 0.39, "In": 0.16, "N": 0.04}, "three_lowest_branches_share_of_lambda_percent": 14, "most_strongly_coupled_share_of_the_zone_that_gives_half_of_lambda_percent": 29, "superconducting_temperature_K": 3.5, "superconducting_temperature_at_other_mu_star_K": {"0.10": 5.3, "0.16": 2.1}, "superconducting_temperature_anisotropic_K": 7.7, "superconducting_temperature_by_mcmillans_formula_K": 4.0, "superconducting_temperature_by_allen_and_dynes_formula_K": 4.1, "superconducting_gap_meV": 0.54, "gap_spread_percent": 120, "london_penetration_depth_nm": 66, "coherence_length_nm": 98, "sommerfeld_coefficient_with_phonon_enhancement_mJ_per_K2_per_mol_of_formula_units": 11, "states_of_both_spins_at_fermi_level_per_eV_per_atom": 0.56, "plasma_energy_eV": 3.8, "root_mean_square_fermi_speed_1e6_m_per_s": 0.4, "coupling_weighted_logarithmic_mean_phonon_energy_meV": 23, "coupling_weighted_root_mean_square_phonon_energy_meV": 30, "lambda_times_mean_square_phonon_energy_meV2": 510, "phonon_energy_below_which_half_of_lambda_lies_meV": 27, "highest_phonon_energy_meV": 70}, "ground_state": {"method": "r²SCAN", "program": "dft", "energy_above_hull_meV_per_atom": 35, "magnetic_order": "none"}, "notes_on_the_results": {"notes": ["The anisotropic transition temperature is from equations that let the gap vary over the Fermi surface, and follow the density of states away from the Fermi level. At a quarter of that temperature, the middle 90% of the states at the Fermi level have gaps of 0.48 to 1.56 meV, a spread of 121% of their mean.", "With an eighth of the points on the mesh for the Fermi surface, λ comes out within 1%, and the transition within 0.1 K. The full mesh's density of states is within 3% of the converged one. The phonons' own mesh wasn't refined. At q = (0, 0, 1.5) and q = (0.5, 0, 0.5) in the reciprocal axes of the cell that is given, where a distortion would double the primitive cell, the phonons are merely interpolated, so an instability there could be missed."]}, "run_times": {"this_property": ["r²SCAN single point, 2 runs (5 atoms): 4 s (98 k-points) and 7 s (1,024 k-points) on 4 vCPUs (AMD EPYC).", "r²SCAN relaxation (5 atoms, 432 k-points, 3 steps): 7 s on 4 vCPUs (AMD EPYC).", "r²SCAN DFPT electron–phonon coupling with its ground state, Boltzmann resistivity and Eliashberg equations (5 atoms, 432 k-points, 16-point q-mesh, 8,192-point fine k- and q-mesh): 15 min on 16 vCPUs (AMD EPYC).", "Together these used 4.0 vCPU-hours."]}}